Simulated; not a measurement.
{"reaction": "Ta(NEt2)5 + NH3 → Ta(NH2)(NEt2)4 + HNEt2", "what": "Exchange of NEt2 in pentakis(diethylamido)tantalum with NH3, in the gas", "ligands": {"NEt2": "diethylamido", "NH2": "amido"}, "about": "Each species is calculated as one uncharged molecule in vacuum, in its lowest form found, whatever its form in a real solid, liquid or vapour. Molecules are chosen to fill series, and some have never been made.", "series": ["Exchange of X in TaX5 with NH3, in the gas", "Exchange of NEt2 in Ta(NEt2)5 with a co-reactant, in the gas"], "method": {"program": "The DFT code, in Gaussian basis sets, with all electrons and scalar relativity (X2C).", "structures": "Shapes, conformers and spins were searched with the learned potential OrbMol-v2. The lowest few of each spin were then relaxed in PBE0-D3(BJ), which also gave the harmonic vibrations. That used x2c-TZVPPall on C and H, and the energies' basis on other atoms.", "energies": "Single points on those structures, each with a search for lower electronic states, in x2c-TZVPPall (quadruple zeta from K on) with added diffuse functions, and with no counterpoise correction. Open shells are unrestricted, and so is a singlet where that lowers it. Each species has the spin that is lowest in ωB97M-V, which is the main method. ωB97M(2) is a double hybrid.", "thermal_terms": "An ideal gas at 1 bar, of rigid rotors with PBE0-D3(BJ)'s unscaled harmonic vibrations. The entropy of modes under about 100 cm⁻¹ is damped by Grimme's formula. Only one conformer counts, so entropies and free energies of floppy molecules are rough. All the methods share these terms, and the spin–orbit shift.", "charges_and_bond_orders": "Intrinsic charges and spin populations come from the DFT code's own form of intrinsic atomic orbitals, and bond orders are Wiberg–Mayer indices in similar orbitals.", "spin_orbit_coupling": "Its shift is that of self-consistent two-component PBE0, in a triple-zeta basis with spin–orbit core potentials on heavy atoms. A light degenerate radical has its first-order lowering instead, and a free F, Cl or Br atom has its hydride's shift plus that lowering (an atom's from the DFT code's built-in PBE atom)."}, "check_against_measurements": "This reaction counts as unchecked, as the check had too few cases like it. On 30 measured exchange enthalpies (nearly all the mean, per ligand, of replacing all of a centre's halides, methyls or hydrides with HF or water), ωB97M-V is off by a mean of 5 kJ/mol (11%), and passes the marks that were set beforehand.", "check_of_the_search": "Of 139 random reactions that were searched again, with 2.5 times the effort and other random starts, 0 of 263 species and 2 of 32 saddles came out over 4 kJ/mol lower. The largest fall in a barrier was 41 kJ/mol (13%). The reaction enthalpies moved by a mean of 0.1 kJ/mol (0.04%). That leaves out 1 whose repeat hadn't ended.", "products_less_reactants": {"enthalpy_at_298_K_kJ_per_mol": {"ωB97M-V": -6.3, "PBE0-D3(BJ)": -8.7, "r²SCAN-D4": -10.6, "ωB97M(2)": -3.6}, "agreement": "The 4 values leave its sign open, as at least one is within 4 kJ/mol of zero. They span 7 kJ/mol, or 112% of ωB97M-V's.", "its_parts_kJ_per_mol": {"ωB97M-V electronic energy": -6.3, "spin–orbit shift": 0.2, "PBE0-D3(BJ) zero-point energy": 2.1, "heating to 298 K": -2.3}, "PBE0-D3(BJ)_entropy_at_298_K_J_per_mol_K": 58, "ωB97M-V_Gibbs_energy_at_1_bar_kJ_per_mol": {"298 K": -24, "500 K": -35, "700 K": -47}, "D3(BJ)_dispersion's_part_of_PBE0's_value_kJ_per_mol": 35.3}, "barrier": {"path": "One step, in the reactant's spin, in which one molecule of the co-reactant binds to the centre, and passes a hydrogen to the leaving ligand's donor atom. No other mechanism was searched, and one may be faster. Any complex of the two reactants isn't calculated here. Where a Lewis acid meets a base such as NH3 or H2O, the barrier from their complex can be higher by 100 kJ/mol or more.", "search": "It's the lowest found in 48 tries with the learned potential OrbMol-v2, refined in PBE0-D3(BJ). Only the potential's own saddle, which lies close by, was followed downhill to both sides.", "check_against_measurements": "This kind of step is unchecked, as the check had no such case. A check on 9 measured activation energies (of β-hydride elimination from alkyls of B, Al and Ga, and of the decay of SiH4, Si2H6 and GeH4) missed its marks, as only 5 gave a saddle in PBE0. With ωB97M-V added for such saddles, 9 of the same cases give one, and ωB97M-V is off by a mean of 10 kJ/mol (6.3%), and most on Si2H6, whose saddle lies under its products. Its changes between like molecules are 83% off, and too few are clear for a verdict.", "from_the_separate_reactants_to_the_saddle_without_tunnelling": {"enthalpy_at_298_K_kJ_per_mol": {"ωB97M-V": 32.3, "PBE0-D3(BJ)": 30.8, "r²SCAN-D4": 28.8, "ωB97M(2)": 31.7}, "agreement": "The 4 values agree on its sign. They span 4 kJ/mol, or 11% of ωB97M-V's.", "its_parts_kJ_per_mol": {"ωB97M-V electronic energy": 35.2, "spin–orbit shift": 0.8, "PBE0-D3(BJ) zero-point energy": 2.7, "heating to 298 K": -6.4}, "PBE0-D3(BJ)_entropy_at_298_K_J_per_mol_K": -174, "ωB97M-V_Gibbs_energy_at_1_bar_kJ_per_mol": {"298 K": 84, "500 K": 118, "700 K": 152}, "D3(BJ)_dispersion's_part_of_PBE0's_value_kJ_per_mol": -19.4}, "saddle_in_PBE0-D3(BJ)": {"imaginary_wavenumber_cm⁻¹": 1287, "breaking": [{"bond": "N–H", "length_Å": 1.252, "order": 0.47}, {"bond": "Ta–N", "length_Å": 2.345, "order": 0.38}], "forming": [{"bond": "N–H", "length_Å": 1.344, "order": 0.37}, {"bond": "Ta–N", "length_Å": 2.263, "order": 0.43}], "moving_hydrogen's_intrinsic_charge_e": 0.29, "centre's_intrinsic_charge_e": 1.59, "atoms_Å": "Ta 0.000 0.000 0.000; C -0.092 -4.035 0.050; C -0.752 -2.911 -0.735; N 0.120 -1.768 -0.963; C 1.243 -2.118 -1.832; C 0.857 -2.763 -3.156; H -0.816 -4.825 0.257; H 0.288 -3.658 1.002; H 0.742 -4.487 -0.491; H -1.119 -3.306 -1.690; H -1.620 -2.564 -0.185; H 1.807 -1.210 -2.033; H 1.932 -2.794 -1.312; H 0.473 -3.777 -3.033; H 1.740 -2.825 -3.796; H 0.100 -2.182 -3.686; C -3.744 0.833 -0.738; C -2.907 -0.428 -0.589; N -1.953 -0.376 0.513; C -2.618 -0.623 1.776; C -2.882 -2.092 2.092; H -4.322 1.041 0.164; H -4.451 0.733 -1.565; H -3.103 1.692 -0.934; H -3.576 -1.290 -0.464; H -2.368 -0.615 -1.521; H -3.580 -0.095 1.795; H -2.040 -0.183 2.589; H -3.411 -2.187 3.043; H -3.498 -2.564 1.324; H -1.955 -2.665 2.160; C 3.731 -0.519 1.822; C 2.937 -0.895 0.573; N 2.043 0.124 0.061; C 2.756 1.282 -0.450; C 3.380 1.072 -1.822; H 3.083 -0.217 2.647; H 4.327 -1.372 2.154; H 4.420 0.306 1.636; H 2.350 -1.791 0.779; H 3.657 -1.188 -0.205; H 2.064 2.119 -0.503; H 3.540 1.597 0.252; H 3.933 1.962 -2.131; H 2.608 0.877 -2.567; H 4.079 0.233 -1.828; C 0.452 3.565 -2.286; C -0.478 2.721 -1.425; N -0.298 1.280 -1.535; C -0.340 0.824 -2.921; C -1.601 1.191 -3.691; H 0.307 4.620 -2.046; H 1.500 3.321 -2.111; H 0.258 3.443 -3.353; H -1.513 2.993 -1.674; H -0.339 2.990 -0.383; H 0.527 1.216 -3.470; H -0.235 -0.258 -2.922; H -1.721 2.270 -3.798; H -1.550 0.765 -4.695; H -2.495 0.802 -3.204; C 1.329 3.793 1.701; C 1.083 2.369 2.174; N -0.088 1.694 1.619; C -1.320 2.425 1.882; C -1.635 2.646 3.356; H 0.524 4.469 1.999; H 1.430 3.853 0.617; H 2.252 4.174 2.143; H 1.026 2.388 3.273; H 1.953 1.759 1.934; H -2.135 1.873 1.418; H -1.312 3.405 1.385; H -2.623 3.100 3.465; H -0.916 3.310 3.839; H -1.635 1.702 3.905; N 0.284 -0.728 2.124; H 0.002 0.488 2.206; H -0.351 -1.398 2.528; H 1.219 -0.945 2.432"}}, "rates": {"method": "Transition-state theory for this one path, with no tunnelling or recrossing, for a free precursor molecule in 100 Pa of the co-reactant. It's capped where the step or its reverse would outrun the collisions of hard spheres 5 Å across. Where the two bind by over about 90 kJ/mol, most of the precursor can be held as their complex, and reacts more slowly than this. It's the forward rate alone, in the high-pressure limit, so a small molecule at a reactor's pressure can be far slower, and a surface far faster. The rates aren't checked against measurements, and an error of 10 kJ/mol changes one 8-fold at 300 °C. The methods share their entropies, whose error can be tenfold too, and isn't in the spread.", "200 °C": {"log10_of_the_rate_per_s": {"ωB97M-V": -2.6, "PBE0-D3(BJ)": -2.4, "r²SCAN-D4": -2.2, "ωB97M(2)": -2.5}, "spread_across_methods_in_powers_of_ten": 0.4, "in_ωB97M-V": {"set_by": "the saddle", "ΔH_kJ_per_mol": 33, "log10_of_the_prefactor_of_exp(−ΔH/RT)_per_s": 1.0}}, "300 °C": {"log10_of_the_rate_per_s": {"ωB97M-V": -1.8, "PBE0-D3(BJ)": -1.7, "r²SCAN-D4": -1.5, "ωB97M(2)": -1.8}, "spread_across_methods_in_powers_of_ten": 0.3, "in_ωB97M-V": {"set_by": "the saddle", "ΔH_kJ_per_mol": 33, "log10_of_the_prefactor_of_exp(−ΔH/RT)_per_s": 1.2}}, "400 °C": {"log10_of_the_rate_per_s": {"ωB97M-V": -1.3, "PBE0-D3(BJ)": -1.1, "r²SCAN-D4": -1.0, "ωB97M(2)": -1.2}, "spread_across_methods_in_powers_of_ten": 0.3, "in_ωB97M-V": {"set_by": "the saddle", "ΔH_kJ_per_mol": 34, "log10_of_the_prefactor_of_exp(−ΔH/RT)_per_s": 1.4}}}, "species": [{"species": "Ta(NEt2)5", "name": "pentakis(diethylamido)tantalum", "formula": "C20H50N5Ta", "spin": "singlet", "starts_relaxed": {"by the learned potential": 104, "by DFT, until clearly higher": 1}, "in_PBE0-D3(BJ)": {"bonds_to_the_centre": [{"ligand": "NEt2", "count": 2, "distances_Å": {"Ta–N": 2.021}, "bond_order": 0.91, "relaxed_force_constant_N_per_m": 277, "ligand's_intrinsic_charge_e": -0.3}, {"ligand": "NEt2", "count": 2, "distances_Å": {"Ta–N": 2.065}, "bond_order": 0.84, "relaxed_force_constant_N_per_m": 247, "ligand's_intrinsic_charge_e": -0.35}, {"ligand": "NEt2", "count": 1, "distances_Å": {"Ta–N": 1.985}, "bond_order": 1.05, "relaxed_force_constant_N_per_m": 346, "ligand's_intrinsic_charge_e": -0.24}], "angles_degrees": {"N–Ta–N": [86, 87, 91, 96, 97, 110, 112, 138, 166]}, "centre's_charge_e": {"intrinsic": 1.52, "Bader": 2.69}, "dipole_moment_D": 0.42, "highest_filled_level_eV": -5.27, "orbital_gap_eV": 5.03, "zero_point_energy_kJ_per_mol": 1830.6, "entropy_at_298_K_J_per_mol_K": 889, "strongest_harmonic_infrared_bands_[cm⁻¹,km/mol]": [[1043, 267], [2983, 158], [3046, 179], [3118, 217], [3128, 159]], "atoms_Å": "Ta 0.000 0.000 0.000; C -0.131 -3.186 2.614; C 0.780 -2.301 1.774; N 0.247 -1.950 0.473; C 0.150 -3.079 -0.417; C -0.095 -2.668 -1.854; H 0.336 -3.397 3.578; H -0.325 -4.142 2.125; H -1.091 -2.702 2.798; H 0.986 -1.383 2.333; H 1.751 -2.810 1.658; H 1.082 -3.667 -0.366; H -0.646 -3.768 -0.103; H -1.034 -2.119 -1.949; H -0.151 -3.542 -2.504; H 0.717 -2.034 -2.221; C -4.171 0.694 -1.080; C -2.917 -0.132 -1.337; N -2.036 -0.282 -0.200; C -2.697 -0.898 0.938; C -3.309 -2.267 0.681; H -4.846 0.212 -0.370; H -4.723 0.837 -2.011; H -3.918 1.681 -0.684; H -3.230 -1.116 -1.718; H -2.344 0.325 -2.142; H -3.479 -0.231 1.332; H -1.968 -0.992 1.745; H -3.689 -2.691 1.613; H -4.143 -2.219 -0.022; H -2.564 -2.953 0.276; C 4.023 -1.005 0.868; C 3.010 -1.033 -0.270; N 2.056 0.058 -0.254; C 2.713 1.350 -0.416; C 3.742 1.470 -1.534; H 3.519 -1.016 1.837; H 4.674 -1.880 0.817; H 4.659 -0.119 0.832; H 2.460 -1.969 -0.229; H 3.560 -1.049 -1.222; H 1.937 2.098 -0.578; H 3.210 1.637 0.523; H 4.053 2.513 -1.625; H 3.335 1.157 -2.496; H 4.640 0.880 -1.341; C -0.168 3.625 -1.394; C -0.956 2.345 -1.634; N -0.138 1.144 -1.649; C 0.549 0.931 -2.905; C -0.336 0.440 -4.043; H -0.824 4.496 -1.467; H 0.277 3.618 -0.398; H 0.634 3.751 -2.124; H -1.517 2.439 -2.573; H -1.710 2.247 -0.851; H 1.048 1.858 -3.222; H 1.344 0.204 -2.735; H -1.151 1.135 -4.255; H 0.250 0.335 -4.959; H -0.775 -0.530 -3.806; C 1.466 2.788 2.692; C 1.038 1.339 2.521; N -0.092 1.145 1.619; C -1.276 1.904 2.011; C -1.763 1.618 3.423; H 0.708 3.389 3.196; H 1.675 3.246 1.724; H 2.376 2.834 3.293; H 0.804 0.914 3.506; H 1.877 0.764 2.131; H -2.070 1.667 1.305; H -1.081 2.979 1.909; H -2.708 2.137 3.597; H -1.058 1.956 4.184; H -1.932 0.550 3.567"}}, {"species": "NH3", "name": "ammonia", "formula": "H3N", "smiles": "N", "spin": "singlet"}, {"species": "Ta(NH2)(NEt2)4", "name": "amidotetrakis(diethylamido)tantalum", "formula": "C16H42N5Ta", "spin": "singlet", "starts_relaxed": {"by the learned potential": 80, "by DFT, until clearly higher": 2}, "in_PBE0-D3(BJ)": {"bonds_to_the_centre": [{"ligand": "NH2", "count": 1, "distances_Å": {"Ta–N": 2.005}, "bond_order": 0.97, "relaxed_force_constant_N_per_m": 315, "ligand's_intrinsic_charge_e": -0.33}, {"ligand": "NEt2", "count": 2, "distances_Å": {"Ta–N": 2.002}, "bond_order": 0.95, "relaxed_force_constant_N_per_m": 298, "ligand's_intrinsic_charge_e": -0.28}, {"ligand": "NEt2", "count": 1, "distances_Å": {"Ta–N": 2.059}, "bond_order": 0.84, "relaxed_force_constant_N_per_m": 244, "ligand's_intrinsic_charge_e": -0.35}, {"ligand": "NEt2", "count": 1, "distances_Å": {"Ta–N": 2.047}, "bond_order": 0.9, "relaxed_force_constant_N_per_m": 273, "ligand's_intrinsic_charge_e": -0.31}], "angles_degrees": {"N–Ta–N": [82, 84, 90, 95, 96, 113, 116, 131, 165]}, "centre's_charge_e": {"intrinsic": 1.54, "Bader": 2.72}, "dipole_moment_D": 0.62, "highest_filled_level_eV": -5.34, "orbital_gap_eV": 5.09, "zero_point_energy_kJ_per_mol": 1530.9, "entropy_at_298_K_J_per_mol_K": 806, "strongest_harmonic_infrared_bands_[cm⁻¹,km/mol]": [[1048, 140], [2990, 213], [3051, 177], [3117, 192], [3126, 145]], "atoms_Å": "Ta 0.000 0.000 0.000; N -1.240 -0.621 1.448; H -1.919 -1.349 1.314; H -1.251 -0.300 2.401; C 1.358 2.350 -3.023; C 0.572 1.086 -2.708; N -0.321 1.200 -1.570; C -1.458 2.052 -1.829; C -2.504 1.998 -0.735; H 0.702 3.186 -3.270; H 2.015 2.181 -3.880; H 1.975 2.645 -2.173; H -0.002 0.786 -3.599; H 1.282 0.275 -2.523; H -1.142 3.095 -1.969; H -1.918 1.753 -2.786; H -3.350 2.639 -0.987; H -2.091 2.333 0.218; H -2.880 0.981 -0.597; C 0.450 1.347 3.800; C -0.279 1.922 2.591; N 0.309 1.545 1.326; C 1.362 2.467 0.929; C 0.869 3.823 0.446; H -0.019 1.671 4.733; H 1.492 1.674 3.822; H 0.449 0.255 3.776; H -1.328 1.614 2.613; H -0.301 3.014 2.687; H 2.072 2.612 1.758; H 1.950 2.010 0.127; H 0.302 4.349 1.216; H 0.227 3.703 -0.426; H 1.712 4.460 0.166; C 2.957 -2.903 -0.479; C 2.442 -1.552 -0.955; N 1.865 -0.710 0.087; C 2.748 -0.531 1.234; C 4.109 0.056 0.891; H 2.182 -3.448 0.061; H 3.258 -3.503 -1.340; H 3.825 -2.810 0.175; H 1.674 -1.720 -1.710; H 3.261 -1.018 -1.457; H 2.892 -1.488 1.752; H 2.242 0.123 1.942; H 4.707 -0.614 0.271; H 4.005 1.003 0.358; H 4.672 0.244 1.808; C -1.971 -3.648 -0.250; C -0.652 -2.925 -0.496; N -0.759 -1.584 -1.051; C -1.557 -1.541 -2.262; C -0.977 -2.347 -3.416; H -2.485 -3.896 -1.180; H -1.788 -4.583 0.283; H -2.658 -3.049 0.353; H -0.111 -2.856 0.449; H -0.034 -3.555 -1.152; H -2.582 -1.890 -2.069; H -1.650 -0.502 -2.570; H -1.588 -2.214 -4.312; H 0.038 -2.016 -3.645; H -0.941 -3.416 -3.199"}}, {"species": "HNEt2", "name": "diethylamine", "formula": "C4H11N", "smiles": "CCNCC", "spin": "singlet"}], "run_times": ["search over shapes, conformers and spins, with the learned potential OrbMol-v2, 4 runs (4 to 76 atoms): 11 to 5,278 s each on 4 vCPUs (AMD EPYC).", "PBE0-D3(BJ) relaxations and vibrations, in the DFT code (76 atoms): 95 s on one H200.", "single points in four functionals, with PBE0's charges and bond orders, in the DFT code, 2 runs (76 to 80 atoms): 56 to 70 s each on one H200.", "PBE0-D3(BJ) relaxations and vibrations, in the DFT code, 2 runs (4 to 16 atoms): 7 to 40 s each on 4 vCPUs (AMD EPYC).", "single points in four functionals, with PBE0's charges and bond orders, in the DFT code, 2 runs (4 to 16 atoms): 15 to 66 s each on 4 vCPUs (AMD EPYC).", "PBE0-D3(BJ) relaxations and vibrations, in the DFT code (64 atoms): 2,091 s on 32 vCPUs (AMD EPYC).", "single points in four functionals, with PBE0's charges and bond orders, in the DFT code (64 atoms): 527 s on 32 vCPUs (AMD EPYC).", "PBE0 single points without and with spin–orbit coupling, in the DFT code, 3 runs (64 to 80 atoms): 54 to 109 s each on 32 vCPUs (AMD EPYC).", "PBE0 single points without and with spin–orbit coupling, in the DFT code, 2 runs (4 to 16 atoms): 3 to 6 s each on 4 vCPUs (AMD EPYC).", "search for the saddle point, with the learned potential OrbMol-v2 (80 atoms): 9,027 s on 4 vCPUs (AMD EPYC).", "PBE0-D3(BJ) saddle search and vibrations, in the DFT code (80 atoms): 81 s on one H200."]}